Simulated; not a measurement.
{"formula": "CaSnSiO5", "space_group": "C2/c", "property": "the elastic constants, and the bulk, shear and Young's moduli, in HSE06", "method": {"name": "small strains in HSE06, starting from the crystal as relaxed in HSE06", "program": "dft", "run_in": "HSE06", "in_general": "The crystal is relaxed in HSE06, with D3 dispersion if its ground state is in HSE06+D3 or has layers, chains or molecules, and strained slightly along each independent direction, in its magnetic order. Each cell's atoms are relaxed on a coarse k-mesh, and r²SCAN's change of stress on a fine one corrects for that, except in magnetic, correlated or nearly gapless insulators. The moduli are Hill's means at 0 K. The DFT code relaxes the crystal and each strained cell's atoms, and gives the stresses. Our own scripts combine them and fit the constants."}, "structure": {"cell": {"a": 6.722, "b": 8.884, "c": 7.195, "beta": 113.7}, "sites": [["Ca", "4e", 0, 0.3358, 0.25], ["Sn", "4a", 0, 0, 0], ["Si", "4e", 0, 0.6807, 0.25], ["O", "4e", 0, 0.0861, 0.25], ["O", "8f", 0.1068, 0.2136, 0.627], ["O", "8f", 0.1762, 0.4344, 0.9096]], "relaxed_in": "HSE06", "starting_structure": "a measured one from the Crystallography Open Database"}, "values": {"bulk_modulus_in_HSE06_in_GPa": null, "shear_modulus_in_HSE06_in_GPa": null, "Young's_modulus_in_HSE06_in_GPa": null}, "notes_on_the_results": {"notes": ["There are no elastic constants in HSE06. The strained cells are first relaxed in r²SCAN, from HSE06's structure. There a strain of about 1% moves atoms by up to 0.18 Å, too far for the stresses to be taken as linear in it. So in that functional, and at that lattice, the crystal is very soft along that motion, or unstable. Atoms of the site Ca move furthest, one of them roughly along c, under the strain ε₅ = −1.5%, ε₆ = +1.5% (x along a and y in the plane of a and b)."]}, "run_times": {"this_calculation": ["r²SCAN relaxation in a fixed cell for the elastic constants, 9 runs (16 atoms, 100 k-points): from 9 s to 36 s (both of those: 5 steps) on 16 vCPUs, summing to 3.2 min."]}}